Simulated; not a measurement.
{"formula": "GdCu2Sn2", "space_group": "P4/nmm", "property": "plasma frequency and Fermi velocity", "method": {"name": "r²SCAN", "program": "The DFT code and BoltzTraP2 26.3.1", "known_error": "In our tests on 28 metals, its plasma frequencies missed the measured ones by 13% in the median and were mostly too high, most of all in the magnets Fe and FeSn, at 1.7 and 2.6 times the measured."}, "notes": ["BoltzTraP2 interpolated the bands from 654 irreducible k-points. The sums over the Fermi surface are at 300 K, without spin–orbit coupling. The plasma frequency is Drude's, unscreened. All electrons are taken to have one mean free path λ, which isn't calculated. Correlations that make electrons heavier are left out.", "These are the figures of the magnetic order that is given, and can change much with that order.", "The remaining notes are on the crystal's structure and ground state.", "A real form can lie above another if it is made at high pressure or temperature. DFT can also misrank two forms, as r²SCAN puts rutile above anatase, and hcp Co above bcc.", "r²SCAN puts grey tin, the reference for Sn, about 0.1 eV per atom too far below white tin, the metal (against the real difference in Mehl et al., arXiv:2010.07168). So a metal's formation energy can be about 0.1 eV too high for each Sn atom, as our fit to measured intermetallics also finds, with a wide scatter. That changes its energy above the hull only where elemental Sn is a competing phase.", "r²SCAN can choose the wrong magnetic order in a metal."], "caution": "The crystal's structure or ground state is in some doubt; see the notes after the results.", "structure": {"origin_choice": 2, "cell": {"a": 4.382, "c": 10.632}, "sites": [["Gd", "2c", 0.25, 0.25, 0.2373], ["Cu", "2a", 0.75, 0.25, 0], ["Cu", "2c", 0.25, 0.25, 0.6376], ["Sn", "2b", 0.75, 0.25, 0.5], ["Sn", "2c", 0.25, 0.25, 0.8717]], "relaxed_in": "r²SCAN", "starting_structure": "a calculated one from the Materials Project"}, "values": {"plasma_frequency_eV": 4.11, "rms_fermi_velocity_1e5_m_per_s": 6.45, "resistivity_times_mean_free_path_1e-16_ohm_m2": 19.8, "lowest_plasma_frequency_eV": 3.34, "highest_plasma_frequency_eV": 4.45, "resistivity_times_mean_free_path_along_best_axis_1e-16_ohm_m2": 17.1, "resistivity_times_mean_free_path_along_worst_axis_1e-16_ohm_m2": 29.0}, "ground_state": {"method": "r²SCAN", "program": "dft", "energy_above_hull_meV_per_atom": 20, "magnetic_order": "antiferromagnetic"}, "notes_on_the_results": {"notes": ["The plasma frequency is 4.45 eV in the ab plane and 3.34 along c, with a root mean square of 4.11. On their own k-mesh, these sums have 0.32 states per eV and atom at the Fermi level.", "The resistivity times λ is 17.1 × 10⁻¹⁶ Ω m² in the ab plane and 29.0 along c, with a harmonic mean of 19.8.", "The remaining notes are on the crystal's structure and ground state.", "Another structure of this formula, one built by analogy with a form of GdCu₂Ge₂, in space group C2/m, lies 18 meV per atom below the crystal."]}, "run_times": {"this_property": ["r²SCAN single point with band energies, 8 runs (10 atoms, 432 k-points, spin-polarised): from 28 s (bands at 50 k-points) to 88 s (bands at 320 k-points) on 16 vCPUs (AMD EPYC), summing to 8.2 min.", "BoltzTraP2, band interpolation and Boltzmann transport, 4 runs (10 atoms, 8 bands): from 7 s (50 irreducible k-points) to 12 s (654 irreducible k-points) on 4 vCPUs (AMD EPYC), summing to 39 s.", "Together these used 2.2 vCPU-hours."]}}